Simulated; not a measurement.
{"formula": "Ag5AuCl12", "space_group": "P-1", "property": "altermagnetism and spin splitting", "method": {"name": "r²SCAN+rVV10", "program": "dft", "known_error": "Its classing of a given order agreed with a second analysis for all 137 antiferromagnets in our tests, so it is as sure as the calculated order and structure."}, "notes": ["These values belong to the calculated collinear order, which may well not be the real one, and another order would have others.", "The values leave out spin–orbit coupling.", "The remaining notes are on the crystal's structure and ground state.", "A non-collinear magnetic order, of which none was calculated, may be lower.", "Without a U, the gap in r²SCAN+rVV10 of a compound with moments on an open d shell can be several times too narrow.", "r²SCAN+rVV10 can choose the wrong magnetic order, or give one to a crystal that really has none."], "caution": "The crystal's structure or ground state is in some doubt; see the notes after the results.", "values": {"is_altermagnet": false, "largest_spin_moment_within_a_sphere_μB": 0.38}, "structure": {"cell": {"a": 6.453, "b": 6.449, "c": 11.519, "alpha": 95.17, "beta": 80.09, "gamma": 112.49}, "sites": [["Ag", "1a", 0, 0, 0], ["Ag", "2i", 0.1523, 0.3478, 0.5004], ["Ag", "2i", 0.3317, 0.6664, 1.0027], ["Au", "1f", 0.5, 0, 0.5], ["Cl", "2i", 0.0011, 0.7149, 0.128], ["Cl", "2i", 0.074, 0.6241, 0.6453], ["Cl", "2i", 0.2615, 0.0293, 0.379], ["Cl", "2i", 0.3301, 0.9529, 0.8751], ["Cl", "2i", 0.3427, 0.38, 0.1274], ["Cl", "2i", 0.4299, 0.2793, 0.6213]], "relaxed_in": "r²SCAN+rVV10", "starting_structure": "a calculated one from the Alexandria database"}, "ground_state": {"method": "r²SCAN+rVV10", "program": "dft", "energy_above_hull_meV_per_atom": 20, "magnetic_order": "antiferromagnetic", "kind_of_order_is_decided_in_this_method": false}, "notes_on_the_results": {"notes": ["In the calculated order, spins are parallel out to 3.58 Å, and opposed in all of the Ag3–Ag3 pairs at 4.00 Å and in all of the Ag1–Ag3 pairs at 4.01 Å. An element's sites are numbered as they come in the structure. The real crystal's pattern can be another.", "It isn't an altermagnet, since a translation takes one spin's atoms to the other's, which makes the two spins' bands the same at every k-point. None of the orders that were searched is one.", "The remaining notes are on the crystal's structure and ground state.", "The magnetic order is undecided, since the lowest states are too close to rank with confidence.", "The ground state's band edges weren't searched for again with spin–orbit coupling, so its gap with that may be too wide."]}}